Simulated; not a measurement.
{"step": "SiH2Br2* → SiH2Br* + Br*", "face": "C54-TiSi₂(131)", "about": "Part of a network of reactions for the thermal atomic layer deposition of TiSi2 on itself. The slab was cut from the crystal at rev-vdW-DF2's lattice (a = 4.805, b = 8.267, c = 8.541 Å), and is 7.5 Å thick, with its lowest 50% of atoms held and Si and Ti outermost. In rev-vdW-DF2 its surface energy is 10% above that of the lowest face that was tried, (111), at chemical potentials midway between those of the film's equilibria with its two neighbouring solids. In rev-vdW-DF2's tests of this slab with Cl, CO and an adatom, a finer k-mesh than the energies' moved an energy of adsorption by up to 0.01 eV (0.8%), a wider cell (where the site was the same) by 0.008 eV (0.5%), and more held layers by 0.01 eV (0.7%), where the percentages are of those energies' mean size. By rev-vdW-DF2's static energies this ending would take up more Si even at the film's Si-poor limit, so a lone fragment here binds to a face that would probably be partly covered. The film is taken to be this form of the crystal, though it may grow in another, or be amorphous.", "method": "Plane-wave PAW DFT in our DFT code. rev-vdW-DF2 made the structures and vibrations, from starts that learned potentials proposed, and r²SCAN+rVV10, optB88-vdW and RPBE are single points on those structures. optB88-vdW is close kin to rev-vdW-DF2, so their agreement shows little, and RPBE has no dispersion, so it binds large fragments too weakly. A star marks what is adsorbed. Each fragment is alone in its cell on a clean face, where a film that grows is crowded and rough. Energies are electronic, with no zero-point energy unless they say so. The slab is Ti24Si48, with its lowest 36 atoms held, in a cell of 1.11 nm² by 25 Å, with a dipole correction. Its k-mesh is 2×2 shifted for structures and 3×3 shifted for energies, which are extrapolated from a Gaussian smearing of 0.2 eV. Each energy had a search for lower electronic states. rev-vdW-DF2's also tested for a magnet, and the other methods have spin only where it found one. Wavenumbers are with the slab held still, so by the reduced mass the stretch of a bond to one of its atoms is too low, by up to about half where that atom is much the lighter. Reactants and products are each at their lowest found, and apart, from runs that aren't among those timed here. For a metal complex that any cycle doses, a whole silane, H2, O2, O3 and N2O, that is only among the forms in which it lands from the gas. Free molecules and solids were relaxed in rev-vdW-DF2 too, in cells and meshes of their own, and each method has one cutoff for them and the slab. Atoms count as bonded within 1.22 times the sum of their covalent radii plus 0.1 Å, and hollows of different stacking aren't told apart.", "search": "The learned potential PET-MAD began 18 scans and 40 guesses with the bonds half made, and refined the lowest, which it also tried at 24 other places. Another learned potential climbed from 32 copies of the lowest tops. DFT tried 2 of the lowest paths, and a lower one may exist. Moves between sites and conformers are taken to be faster than the step. One calculator jumped between all these structures, which is the likely cause of any warning on its trajectory's energy.", "known_errors": ["Against 15 barriers of small molecules on Ru, Rh, Ir and NiAl, derived from measurements (three are those of functionals that match molecular beams, one of them RPBE), the mean absolute error was 0.41 eV (46% of the mean size) in rev-vdW-DF2, 0.50 (55%) in r²SCAN+rVV10, 0.35 (39%) in optB88-vdW and 0.16 (18%) in RPBE. On average rev-vdW-DF2 put the 7 from the gas 0.56 eV (77%) too low, the 5 splittings on the surface 0.29 eV (31%) too low and the 3 recombinations 0.28 eV (22%) too high. In rev-vdW-DF2, 29 differences between them of over 0.2 eV (0.87 on average) were 58% off, and 86% had the right sign. So rev-vdW-DF2 missed our pass mark (0.2 eV and 25%, with differences under 50% off and 85% right in sign). RPBE met it. Trends between faces are barely tested. No measured case had a halogen, a precursor or a large ligand, or was on Mo or a silicide.", "A random 162 steps were searched again on PET-MAD alone, about three times as hard and from another seed. In rev-vdW-DF2 its top was over 0.1 eV lower (about 14% of a typical barrier) in 24, and that much higher in 11. Only 10 of the lower ones were converged saddles that lead to the products, and those were at most 0.5 eV lower.", "As a test of the program alone, VASP made r²SCAN+rVV10 single points on the same structures for 1099 steps of smaller fragments without spin. Its barriers differed from our DFT code's by a mean 0.004 eV (0.6% of their mean size), and by at most 0.03."], "outcome": "The top is a saddle that was converged on DFT's forces, with a negative curvature along its mode. DFT relaxations from its two sides gave the structures before and after it. Those could stop at 0.05 eV/Å, so either may be a shelf and no true minimum.", "top_above_the_reactants_eV": {"rev-vdW-DF2": 0.09, "r²SCAN+rVV10": 0.06, "optB88-vdW": 0.13, "RPBE": 0.08, "range": "0.07 eV, of values near zero (0.07 eV without RPBE)"}, "top_above_the_free_molecule_eV": {"rev-vdW-DF2": -1.91, "r²SCAN+rVV10": -1.9, "optB88-vdW": -1.88, "RPBE": -0.71, "range": "1.20 eV, 75% of their mean size (0.03 eV without RPBE)", "signs": "agree"}, "reaction_energy_eV": {"rev-vdW-DF2": -1.08, "r²SCAN+rVV10": -1.12, "optB88-vdW": -1.07, "RPBE": -1.16, "range": "0.09 eV, 8% of their mean size (0.05 eV without RPBE)", "signs": "agree"}, "rates": {"about": "By transition-state theory, at kT/h over the highest in free energy of the top and the two sides, with no tunnelling, diffusion or count of equivalent paths. Where two fragments meet, a constant is per site, and is to be multiplied by both coverages. The adsorbate's atoms vibrate harmonically on a rigid slab, with imaginary modes and those under 50 cm⁻¹ raised to that, which understates the entropy of what is loosely bound.", "°C": [200, 300, 400], "forward": {"rev-vdW-DF2_zero_point_change_to_the_top_eV": -0.02, "rev-vdW-DF2_prefactor_over_the_top_at_300_°C_per_s": "3.0e+12", "log10_rate_constant_per_s": {"rev-vdW-DF2": [11.7, 11.9, 12.0], "r²SCAN+rVV10": [12.0, 12.1, 12.1], "optB88-vdW": [11.3, 11.5, 11.7], "RPBE": [11.7, 11.9, 12.0], "range": [0.7, 0.6, 0.4], "range_without_RPBE": [0.7, 0.6, 0.4]}}, "backward": {"rev-vdW-DF2_zero_point_change_to_the_top_eV": -0.01, "rev-vdW-DF2_prefactor_over_the_top_at_300_°C_per_s": "1.8e+12", "log10_rate_constant_per_s": {"rev-vdW-DF2": [-0.1, 2.1, 3.6], "r²SCAN+rVV10": [-0.2, 1.9, 3.5], "optB88-vdW": [-0.5, 1.8, 3.3], "RPBE": [-0.9, 1.4, 3.0], "range": [0.8, 0.7, 0.6], "range_without_RPBE": [0.4, 0.3, 0.3]}}, "from_the_gas": {"about": "Of an ideal gas that is trapped at every collision, and then either leaves or takes this step, on 15 sites a nm².", "collisions_per_site_and_s_at_10_Pa": [5900.0, 5300.0, 4900.0], "log10_chance_per_collision": {"rev-vdW-DF2": [0.0, 0.0, 0.0], "r²SCAN+rVV10": [0.0, 0.0, 0.0], "optB88-vdW": [0.0, 0.0, 0.0], "RPBE": [0.0, 0.0, -0.1], "range": [0.0, 0.0, 0.1], "range_without_RPBE": [0.0, 0.0, 0.0]}}}, "in_rev-vdW-DF2": {"apart": {"SiH2Br2*": "Br to 1 Ti; Si to 1 Si and 1 Ti; H to 1 Ti; Br to 2 Ti", "Br*": "Br to 1 Ti", "SiH2Br*": "Si to 1 Si and 2 Ti; H to 1 Ti; Br to 1 Ti"}, "along_the_path": {"before": {"eV_against_the_top_on_the_structures_mesh": -0.08, "parting_Si2–Br5_Å": 2.85, "bonded": "Br to 1 Ti; Si to 1 Si and 1 Ti; H to 1 Ti; Br to 2 Ti"}, "top": {"eV_against_the_top_on_the_structures_mesh": 0.0, "parting_Si2–Br5_Å": 3.16, "bonded": "Br to 1 Ti; Si to 2 Si and 1 Ti; H to 1 Ti; Br to 2 Ti"}, "after": {"eV_against_the_top_on_the_structures_mesh": -0.81, "parting_Si2–Br5_Å": 4.46, "bonded": "Br to 1 Ti; Si to 1 Si and 2 Ti; Br to 2 Ti"}}, "at_the_top": {"bonds_to_the_slab_Å": {"Br1–Ti(s)": [2.61], "Si2–Si(s)": [2.41, 2.65], "Si2–Ti(s)": [2.65], "H3–Ti(s)": [1.98], "Br5–Ti(s)": [2.7, 2.78]}, "own_bonds_Å": {"Br1–Si2": 2.49, "Si2–H3": 1.61, "Si2–H4": 1.5}, "bader_charge_e": -0.97, "bader_charges_e": {"Br1": -0.59, "Si2": 1.42, "H3": -0.62, "H4": -0.6, "Br5": -0.58}, "work_function_eV": {"clean": 4.38, "with_it": 4.69}, "d_band_centre_of_the_bonded_atoms_when_clean_eV": 1.04, "largest_move_of_a_slab_atom_Å": 0.16, "wavenumbers_cm-1": "66i 50 61 91 119 127 137 157 263 475 677 730 1087 1480 2098", "structure_Å": "Br1 0.00 0.00 2.51; Si2 -1.03 -2.14 1.80; H3 -2.57 -1.67 1.73; H4 -0.90 -2.66 3.20; Br5 -3.00 -4.62 1.96; Ti(s) 0.62 0.56 0.04; Si(s) -0.86 -1.39 -0.74; Ti(s) -2.98 -2.68 0.08; Si(s) -0.38 -3.71 0.08; Ti(s) -2.09 -5.59 -0.48"}}, "doubts": ["Some of these results are doubtful; see the notes after them."], "notes_on_the_results": {"doubts": ["On PET-MAD the molecule broke as it landed in 35 of 112 tries, so it probably also has a faster way to split than this one."]}, "run_times": ["a search for a fragment's poses with the learned potential PET-MAD (77 atoms): 633 s on 16 vCPUs (AMD EPYC).", "a search for a step's saddles with the learned potential PET-MAD (77 atoms): 786 s on 16 vCPUs (AMD EPYC).", "rev-vdW-DF2 search for a saddle and its ends in our DFT code, with the learned potential PET-MAD choosing the steps (77 atoms): 1,987 s on 16 vCPUs (Intel Xeon).", "rev-vdW-DF2 relaxation of a slab in our DFT code (72 atoms): 31 s on 16 vCPUs (AMD EPYC).", "rev-vdW-DF2 single point on a slab in our DFT code, with a search for lower electronic states, 3 runs (72 to 77 atoms): 14 to 344 s each on 16 vCPUs (AMD EPYC).", "r²SCAN+rVV10 single point on a slab in our DFT code, with a search for lower electronic states, 2 runs (72 to 77 atoms): 91 to 104 s each on 16 vCPUs (AMD EPYC).", "optB88-vdW single point on a slab in our DFT code, with a search for lower electronic states, 2 runs (72 to 77 atoms): 31 to 45 s each on 16 vCPUs (AMD EPYC).", "RPBE single point on a slab in our DFT code, with a search for lower electronic states, 2 runs (72 to 77 atoms): 38 to 40 s each on 16 vCPUs (AMD EPYC, Intel Xeon).", "searches for saddles and their ends with a learned potential, and not DFT (77 atoms): 21 s on one shared H100.", "rev-vdW-DF2 force constants of an adsorbate by finite differences in our DFT code (77 atoms): 365 s on 16 vCPUs (AMD EPYC)."]}